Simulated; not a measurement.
{"formula": "Mn3NiPt12", "space_group": "P4/mmm", "property": "orbital make-up of the electronic states", "method": {"name": "r²SCAN, with Löwdin's projections of the states", "program": "our DFT code", "known_error": "In our tests on 61 crystals, our DFT code and VASP agreed within 0.05 eV on a centre and 1 point on a share nine times in ten, but another choice of orbitals often changes a share by 10 to 60% of itself, and typically moves a centre by 0.1 eV, or by 0.3 for an early metal's d and 0.7 for a metal's p."}, "notes": ["Our DFT code projects the states on free atoms' orbitals, made orthogonal by Löwdin's method, and our own script averages over energy, so counts and shares are approximate.", "A shell's centre is the mean energy of the middle 80% of its filled states, over all its element's atoms, and its marks are the means around their 10% and 90% points. Its count includes its share of the bonds, so a formally empty shell has one too.", "Energies are from the Fermi level, and states are counted down to −12 eV. A shell may have gaps between its marks, so its centre is a mean and needn't be a level. Weight in a distant band can pull a mark far out, and the centre too.", "Densities of states are of both spins, and are converged to about 5%, except beside narrow peaks and in dips. Those at the Fermi level are averaged over about 0.1 eV, so beside a steep edge they take in its tail.", "The rest of the states lies in shells that aren't named, such as most elements' outer s, or in no orbital, as between the atoms. Most metals' empty p shells aren't projected on, so their neighbours' counts and shares take in part of that weight.", "These states are calculated without spin–orbit coupling, which would split Pt 5d.", "The remaining notes are on the crystal's structure and ground state.", "r²SCAN can give a metal moments that are too large, or that the real one lacks, and can choose the wrong order."], "structure": {"cell": {"a": 3.894, "c": 15.602}, "sites": [["Mn", "1a", 0, 0, 0], ["Mn", "2g", 0, 0, 0.252], ["Ni", "1b", 0, 0, 0.5], ["Pt", "1c", 0.5, 0.5, 0], ["Pt", "1d", 0.5, 0.5, 0.5], ["Pt", "2h", 0.5, 0.5, 0.2518], ["Pt", "4i", 0, 0.5, 0.1259], ["Pt", "4i", 0, 0.5, 0.3773]], "relaxed_in": "r²SCAN", "starting_structure": "a calculated one from the Alexandria database"}, "values": {"filled_shells": {"Mn 3d": {"electrons_per_atom": 5.5, "centre_eV": -2.86, "lower_mark_eV": -5.3, "upper_mark_eV": -0.9}, "Ni 3d": {"electrons_per_atom": 8.7, "centre_eV": -1.92, "lower_mark_eV": -4.1, "upper_mark_eV": -0.4}, "Pt 5d": {"electrons_per_atom": 9.0, "centre_eV": -3.5, "lower_mark_eV": -6.0, "upper_mark_eV": -0.9}}, "states_at_the_fermi_level_per_eV_per_atom": 0.85, "mean_states_per_eV_per_atom_in_ranges_from_the_fermi_level": {"−1.5 to 0 eV": 1.16, "−0.3 to 0 eV": 0.79, "0 to 0.3 eV": 0.78, "0 to 1.5 eV": 0.41}, "shares_at_the_fermi_level_percent": {"Pt 5d": 72, "Ni 3d": 12, "Mn 3d": 5, "the rest": 11}, "states_at_the_fermi_level_per_eV_per_atom_of_its_element": {"Mn 3d": 0.22, "Ni 3d": 1.59, "Pt 5d": 0.81}}, "ground_state": {"method": "r²SCAN", "program": "our DFT code", "energy_above_hull_meV_per_atom": 8, "magnetic_order": "ferromagnetic"}, "notes_on_the_results": {"notes": ["Within 1.5 eV of the Fermi level the density of states, per eV and atom and averaged over about 0.1 eV, is highest (1.63) at −0.80 eV. Within 1.5 eV of the Fermi level it is lowest (0.12) at +1.45 eV."]}, "run_times": {"this_property": ["Our DFT code, r²SCAN single point with density of states (16 atoms, 243 k-points, 1,445-point k-mesh for the density of states, spin-polarised): 93 s on 16 vCPUs (AMD EPYC)."]}}